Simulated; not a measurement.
{"formula": "CuInGa2", "space_group": "Cmcm", "property": "optical response and colour of a metal", "method": {"name": "r²SCAN", "program": "dft", "known_error": "In our tests on 21 metals, its reflectance near 633 nm missed the measured one by 4 percentage points in the median, but by 19 to 28 in copper, TiN and AuAl₂, and in an earlier test by 38 in VN."}, "notes": ["The spectrum is that of independent particles, without local fields or spin–orbit coupling. The free electrons' damping isn't calculated, but taken as 0.1 eV. The transitions between bands are smeared by 0.1 eV, and their lifetimes, which would smooth peaks and dips, are left out.", "A reflectance is a flat surface's at normal incidence, and the colour is that of its mirror reflection in daylight. They and ε are means over polarisations. The film is free-standing and has that mean ε, and the sunlight is AM1.5G. The sphere is far smaller than the wavelength, and a value for a range is a mean over photon energy.", "r²SCAN puts the filled d bands of Cu too high, so any transitions from them begin too low, in a true metal by some tenths of an eV.", "The lowest plasmon is taken as the first energy at which ε₁ rises through zero with an ε₂ under 2, or under 5 if that zero is sharp. The strongest peak of energy loss can lie far higher. Over 8 eV ε₁ often grazes zero, so the plasmon can be many eV wide, and another zero could have counted. Its energy hasn't been tested against measurement."], "values": {"unscreened_plasma_energy_of_free_electrons_eV": 8.33, "least_unscreened_plasma_energy_over_polarisations_eV": 7.62, "polarisation_of_plasmon_and_onset": "along b", "lowest_plasmon_eV": 13.18, "interband_onset_eV": null, "reflectance_percent": {"450 nm": 83, "550 nm": 84, "633 nm": 85, "650 nm": 85}, "permittivity_at_633_nm": {"ε1": -38, "ε2": 24}, "interband_ε2": {"0.5 eV": 117, "0.75 eV": 108, "1 eV": 81, "1.25 eV": 61, "1.5 eV": 43, "2 eV": 22, "3 eV": 8.6, "5 eV": 3.5}, "plasmonic_quality_−ε1/ε2_at_633_nm": 1.6, "colour_CIELAB": {"L*": 93, "a*": 0, "b*": 1, "C*": 1}, "sunlight_absorbed_by_an_opaque_piece_percent": 15, "daylight_through_a_10_nm_film_percent": 12, "width_of_hyperbolic_range_eV": 0.0, "absorption_of_a_small_sphere_in_water_um2_per_um3": {"400 to 700 nm": 5.5, "700 to 1350 nm": 1.3}, "mean_interband_ε2_from_800_to_2500_nm": 81}, "structure": {"cell": {"a": 3.931, "b": 9.356, "c": 7.629}, "sites": [["Cu", "4c", 0, 0.2253, 0.25], ["In", "4c", 0, 0.9421, 0.25], ["Ga", "8f", 0, 0.3548, 0.5455]], "relaxed_in": "r²SCAN", "starting_structure": "a calculated one from the Alexandria database"}, "ground_state": {"method": "r²SCAN", "program": "dft", "energy_above_hull_meV_per_atom": 95, "magnetic_order": "none"}, "notes_on_the_results": {"notes": ["The free electrons' plasma energy is 8.33 eV (8.2 along a, 9.1 along b and 7.6 along c). The plasmon is given for light polarised along b, where the crystal conducts best. With the transitions between bands, the lowest plasmon lies at 13.18 eV, where that polarisation's ε₁ rises through zero and ε₂, with the free electrons' part, is 0.29.", "For light polarised along b, the ε₂ of the transitions between bands is already over 1 at 0.3 eV, the lowest energy that is looked at, so no onset is given. A clear window, in which it stays under 1 just above the plasmon, is looked for only where the plasmon lies under 5 eV.", "At 633 nm, depending on the polarisation, it reflects 81% along a, 90% along b and 83% along c, a contrast of 9 points.", "The absorption of a small sphere of it in water has no strong, clear peak between 0.5 and 5 eV, but rises to 78 μm² per μm³ by 5 eV. The sphere's plasmon needs ε₁ near −3.5 and a small ε₂."]}, "run_times": {"this_property": ["r²SCAN single point with independent-particle optics (8 atoms, 480 k-points, 240-point k-mesh for the optics, 102 bands, k·p interpolation between the k-points): 88 s on 4 vCPUs (AMD EPYC)."]}}